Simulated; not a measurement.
{"formula": "Co5Ir", "space_group": "C2/m", "property": "plasma frequency and Fermi velocity", "method": {"name": "r²SCAN", "program": "The DFT code and BoltzTraP2 26.3.1", "known_error": "In our tests on 28 metals, its plasma frequencies missed the measured ones by 13% in the median and were mostly too high, most of all in the magnets Fe and FeSn, at 1.7 and 2.6 times the measured."}, "notes": ["BoltzTraP2 interpolated the bands from 853 irreducible k-points. The sums over the Fermi surface are at 300 K, without spin–orbit coupling. The plasma frequency is Drude's, unscreened. All electrons are taken to have one mean free path λ, which isn't calculated. Correlations that make electrons heavier are left out.", "These are the figures of the magnetic order that is given, and can change much with that order.", "The remaining notes are on the crystal's structure and ground state.", "r²SCAN puts the magnetic metals Cr, Fe and Co too low in energy beside many of their compounds, so one that has been made can seem unstable, most of all where that element is among its competing phases.", "The magnetic orders were compared without spin–orbit coupling, which is strong on Ir, and can change which is lowest.", "r²SCAN can give a metal moments that are too large, or that the real one lacks, and can choose the wrong order."], "values": {"plasma_frequency_eV": 6.13, "rms_fermi_velocity_1e5_m_per_s": 4.85, "resistivity_times_mean_free_path_1e-16_ohm_m2": 7.34, "lowest_plasma_frequency_eV": 5.95, "highest_plasma_frequency_eV": 6.31, "resistivity_times_mean_free_path_along_best_axis_1e-16_ohm_m2": 6.55, "resistivity_times_mean_free_path_along_worst_axis_1e-16_ohm_m2": 7.95, "spin_polarisation_of_current_percent": 19}, "structure": {"cell": {"a": 8.022, "b": 3.597, "c": 5.095, "beta": 108.16}, "sites": [["Co", "2a", 0, 0, 0], ["Co", "4i", 0.3308, 0, 0.159], ["Co", "4i", 0.3339, 0, 0.6748], ["Ir", "2c", 0, 0, 0.5]], "relaxed_in": "r²SCAN", "starting_structure": "a calculated one from the Alexandria database"}, "ground_state": {"method": "r²SCAN", "program": "dft", "energy_above_hull_meV_per_atom": 17, "magnetic_order": "ferromagnetic"}, "notes_on_the_results": {"notes": ["The plasma frequency is 6.31 eV along b, 6.12 at 6° from [10−1] and 5.95 at 20° from [101], with a root mean square of 6.13.", "The resistivity times λ is 6.55 × 10⁻¹⁶ Ω m² along b, 7.69 at 2° from a and 7.95 at 2° from the normal to the ab plane, with a harmonic mean of 7.34.", "The mean plasma frequency is 4.72 eV for the majority spin and 3.91 eV for the minority spin, which add in squares. In these sums the two spins have 0.14 and 0.58 states per eV and atom, with root-mean-square velocities of 8.54 and 3.44 × 10⁵ m/s. With one relaxation time, the current's spin polarisation is 19%, in favour of the majority spin."]}, "run_times": {"this_property": ["r²SCAN single point with band energies, 4 runs (6 atoms, 1,280 k-points, spin-polarised): from 19 s (bands at 262 k-points) to 24 s (bands at 427 k-points) on 16 vCPUs (AMD EPYC), summing to 87 s.", "BoltzTraP2, band interpolation and Boltzmann transport, 2 runs (6 atoms, 15 bands): 27 s (262 irreducible k-points) and 29 s (853 irreducible k-points) on 4 vCPUs (AMD EPYC).", "Together these used 27 vCPU-minutes."]}}